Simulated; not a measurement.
{"formula": "ZrCuSn2", "space_group": "P4/nmm", "property": "phonon-limited electrical resistivity", "method": {"name": "Harmonic phonons and their coupling to the electrons by linear response in r²SCAN, without spin–orbit coupling, and then the Boltzmann equation, whose result our own script scales to the converged plasma energy", "program": "dft", "known_error": "In our tests it gave 0.35 to 1.6 times the measured resistivities of 37 compounds, and typically 0.85 times."}, "notes": ["The mesh of phonons stands for a supercell 12 Å wide. The electrons' smearing of 0.4 eV, with which the phonons were calculated, can hide a weak charge-density wave. For the sums over the Fermi surface, the phonons and their coupling were interpolated onto a much denser mesh.", "The resistivity that is given without an axis is the inverse of the conductivity's mean over directions, the mean free path is a mean too, and the plasma energy a root mean square.", "In our tests on 20 superconductors, λ in r²SCAN was typically 1.5 times the value inferred from experiment."], "caution": "Some of these results are doubtful; see the notes after them.", "values": {"resistivity_300K_microohm_cm": 29, "resistivity_by_axis_300K_microohm_cm": {"a": 24, "c": 48}, "resistivity_rise_300K_percent_per_K": 0.35, "resistivity_77K_microohm_cm": 5.4, "resistivity_of_8nm_wire_along_best_of_three_axes_300K_microohm_cm": 43, "current_weighted_mean_free_path_300K_nm": 5.7, "drude_lifetime_300K_fs": 8.4, "electronic_thermal_conductivity_by_wiedemann_franz_300K_W_per_m_K": 25, "plasma_energy_eV": 4.5, "plasma_energy_by_axis_eV": {"a": 4.8, "c": 3.6}, "root_mean_square_fermi_speed_1e6_m_per_s": 0.57, "states_of_both_spins_at_fermi_level_per_eV_per_atom": 0.48, "electron_phonon_coupling_lambda": 0.51, "transport_electron_phonon_coupling": 0.51, "phonon_energy_below_which_half_of_the_transport_coupling_lies_meV": 13, "phonon_energy_below_which_half_of_the_resistivity_at_77K_lies_meV": 10}, "structure": {"origin_choice": 2, "cell": {"a": 4.158, "c": 9.289}, "sites": [["Zr", "2c", 0.25, 0.25, 0.2492], ["Cu", "2a", 0.75, 0.25, 0], ["Sn", "2b", 0.75, 0.25, 0.5], ["Sn", "2c", 0.25, 0.25, 0.8291]], "relaxed_in": "r²SCAN", "starting_structure": "a calculated one from the Materials Cloud three-dimensional crystals database, as copied in the data set Massive Atomic Diversity"}, "ground_state": {"method": "r²SCAN", "program": "dft", "energy_above_hull_meV_per_atom": 0, "magnetic_order": "none"}, "notes_on_the_results": {"notes": ["In μΩ cm, the resistivity is 1207 times the transport coupling, λ_tr, over the square of the plasma energy in eV, times 0.97 for how fully 300 K excites the phonons, and times 0.98 for the rest: the current favours the states that scatter least, and the bands change within kT of the Fermi level. The rise with temperature and the value at 77 K are by Ziman's formula, which at 77 K lay 10 to 80% above the full Boltzmann equation in our tests.", "The wire is a square one along a, the best of three directions at right angles, whose walls scatter every electron diffusely. Wires in other directions may differ: in our two tests on cubic metals, they gave up to 7% more in NiAl, and about twice as much in ReO₃.", "The mean free path isn't scaled to the converged plasma energy, and its convergence with the mesh for the Fermi surface wasn't checked. With an eighth of the points on the mesh for the Fermi surface, the resistivity comes out within 1%, and the wire's differs by under 1%. The full mesh's density of states is within 3% of the converged one. The phonons' own mesh wasn't refined. At q = (0, 0, 0.5), q = (0.5, 0, 0.5) and q = (0.5, 0.5, 0.5) in the reciprocal axes of the cell that is given, where a distortion would double the primitive cell, the phonons are merely interpolated, so an instability there could be missed."]}, "run_times": {"this_property": ["r²SCAN single point, 2 runs (8 atoms): 8 s (64 k-points) and 17 s (576 k-points) on 4 vCPUs (AMD EPYC).", "r²SCAN relaxation (8 atoms, 256 k-points, 4 steps): 18 s on 4 vCPUs (AMD EPYC).", "r²SCAN DFPT electron–phonon coupling with its ground state, Boltzmann resistivity and Eliashberg equations (8 atoms, 216 k-points, 8-point q-mesh, 4,096-point fine k- and q-mesh): 25 min on 60 vCPUs (Intel Xeon).", "Together these used 25 vCPU-hours."]}}